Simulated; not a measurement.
{"formula": "La3TiBi5", "space_group": "P6_3/mcm", "property": "surface energy and work function", "of": {"face": "(0 0 0 1)", "termination": "half a plane of TiBi2, with La3Bi3 at 1.61 Å beneath it as cut"}, "method": {"name": "r²SCAN+rVV10 on a slab", "program": "dft", "known_error": "In our r²SCAN tests, work functions were 0.2 eV too low on average and up to 0.7 (37 faces of 16 crystals), and five elements' mean surface energies within 21% of measurement; compounds' are untested."}, "notes": ["The surface stress is rough: in our test on one face of a metal, it went from 0.8 to 1.9 N/m with the mesh and the thickness.", "The cut leaves half of one plane on each side, and a face that ends in a whole plane can have very different values.", "The slab is bare and stoichiometric. A learned potential (PET-OMat) chose its cut and starting positions, from which r²SCAN+rVV10 relaxed it. A reconstruction may have been missed, and no other thickness was tried.", "The values leave out spin–orbit coupling."], "values": {"surface_energy_J_per_m2": 0.97, "work_function_eV": 3.83, "tensile_surface_stress_averaged_over_directions_N_per_m": 0.5, "outer_atoms_move_out_from_slab_middle_A": {"Ti": -0.58, "Bi": -0.08}}, "structure": {"cell": {"a": 9.751, "c": 6.455}, "sites": [["La", "6g", 0.3813, 0, 0.25], ["Ti", "2b", 0, 0, 0], ["Bi", "4d", "1/3", "2/3", 0], ["Bi", "6g", 0.7496, 0, 0.25]], "relaxed_in": "r²SCAN+rVV10", "starting_structure": "a measured one from the Crystallography Open Database", "slab": {"atoms": 72, "thickness_A": 12.9, "surface_cell": {"a": 9.75, "b": 16.89, "gamma": 90.0}}}, "ground_state": {"method": "r²SCAN+rVV10", "program": "dft", "energy_above_hull_meV_per_atom": 0, "magnetic_order": "none"}, "notes_on_the_results": {"notes": ["The cut breaks 14.6 La–Bi (3.44 to 3.47 Å), 3.6 La–La (3.97 Å), 3.6 Ti–Bi (2.93 Å), 2.4 Bi–Bi (3.23 Å) and 1.2 Ti–Ti (3.23 Å) bonds per nm², for the two new faces together.", "Another cut of this face gives 0.99 J/m², as the mean of its two sides.", "Another cut of this face gives 0.97 J/m², as the mean of its two sides."]}, "run_times": {"this_property": ["The learned potential PET-OMat, first guess at the structure, which DFT may not use (18 atoms): 9 s on 4 vCPUs (AMD EPYC).", "The learned potential PET-OMat, screening and relaxations of candidate slabs, 4 runs: from 49 s (at most 112 atoms, 1 face) to 4.3 min (at most 112 atoms, 11 faces) on 16 vCPUs (AMD EPYC), summing to 7.4 min.", "r²SCAN+rVV10 relaxation in a fixed cell, 6 runs (cell with vacuum): from 48 s (36 atoms, 16 k-points, 5 steps) to 9.0 min (108 atoms, 8 k-points, 8 steps) on 16 vCPUs (AMD EPYC), summing to 22 min.", "r²SCAN+rVV10 relaxation in a fixed cell (108 atoms, 8 k-points, cell with vacuum, 7 steps): 4.2 min on 32 vCPUs (AMD EPYC).", "r²SCAN+rVV10 single point, 13 runs: from 19 s (18 atoms, 396 k-points) to 7.1 min (108 atoms, 18 k-points, cell with vacuum) on 16 vCPUs (AMD EPYC), summing to 31 min.", "Together these used 18 vCPU-hours.", "These runs were for 7 cuts of its faces together."]}}